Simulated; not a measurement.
{"formula": "Rb3Sr2USe6", "space_group": "C2/m", "property": "magnetic ground state among collinear orders", "method": {"name": "r²SCAN+rVV10", "program": "dft", "known_error": "On compounds of Ce, Yb and the actinides in our tests, it told rightly whether a magnet has a net moment or is an antiferromagnet in 29 of 41, and gave moments to 30 of 43 that have no magnetic order. Its competing phases and elements may have used any of our builds. Put on one zero, their energies agreed within 0.13 meV per atom in nine of ten, but about one magnetic run in fifty ended in another state."}, "notes": ["The moments are spins alone, and a site's is that within a sphere whose radius is about 0.4 of its atom's shortest bond.", "A label such as Se1 counts that element's sites, in the structure's order.", "The values with spin–orbit coupling rest on a further run, with no atom moved and the spins started along c. All the others leave it out. A small change in an actinide's spin doesn't show that the coupling matters little.", "A partly filled 5f shell has several states in r²SCAN, and a calculation can end in one that is up to 0.1 eV per atom above the lowest, with another gap and another ranking of the magnetic orders.", "The moments on uranium are the spins alone, without the orbital moment, which opposes the spin and is usually as large or larger. The real moments on uranium, and their order, may be quite different, or they may vanish.", "r²SCAN puts the filled 5f levels of uranium too high and the empty ones too low, so the real gap may be much wider than r²SCAN's.", "With spin–orbit coupling a gap in r²SCAN+rVV10 is usually too narrow, so it needn't be nearer the real one than the gap without."], "caution": "Some of these results are doubtful; see the notes after them.", "values": {"magnetic_order": "antiferromagnetic", "kind_of_order_is_decided_in_this_method": true, "net_moment_μB_per_formula_unit": 0.0, "site_moments_μB": {"U": [1.35, -1.35], "Se1": [0.05, -0.05], "Se2": [0.05, -0.05]}, "with_spin_orbit": {"sizes_of_spin_moments_μB": {"U": 1.22}}, "without_it_on_the_same_k_points": {"sizes_of_spin_moments_μB": {"U": 1.35}}, "list_of_orders": [{"order": "the ground state's order (spins opposed in all of the U–U pairs at 7.61 Å and none at 8.25 Å)", "energy_meV_per_magnetic_atom": -1.5}, {"order": "spins opposed in half of the U–U pairs at 7.61 Å and none at 8.25 Å", "energy_meV_per_magnetic_atom": -1.5}, {"order": "spins opposed in half of the U–U pairs at 7.61 Å and all at 8.25 Å", "energy_meV_per_magnetic_atom": -1.3}, {"order": "spins opposed in all of the U–U pairs at 7.61 Å and all at 8.25 Å", "energy_meV_per_magnetic_atom": -1.2}, {"order": "parallel spins", "energy_meV_per_magnetic_atom": 0}]}, "structure": {"cell": {"a": 7.615, "b": 13.169, "c": 8.246, "beta": 107.94}, "sites": [["Rb", "2a", 0, 0, 0], ["Rb", "4g", 0, 0.3257, 0], ["Sr", "4h", 0, 0.1659, 0.5], ["U", "2d", 0, 0.5, 0.5], ["Se", "4i", 0.2683, 0, 0.704], ["Se", "8j", 0.2181, 0.349, 0.7016]], "relaxed_in": "r²SCAN+rVV10", "starting_structure": "a calculated one from the Alexandria database"}, "ground_state": {"method": "r²SCAN+rVV10", "program": "dft", "energy_above_hull_meV_per_atom": 0}, "notes_on_the_results": {"notes": ["By their coarse meshes of k-points, the list's energies can be several meV off.", "Spins are opposed in 2/3 of the U–U pairs at 7.61 Å and in none at 8.25 Å. The spins form alternating (010) layers, 6.6 Å apart. With its spins parallel, the net moment is 1.00 μB per formula unit, which counts the spin outside the spheres too. The spins lie 7.6 Å or more apart and hardly couple, so they would be paramagnetic at all but the lowest temperatures.", "This is the lowest state found from seven collinear starts. The list's distances and energies, per U, are from rougher runs with fewer k-points, on the structure relaxed from parallel spins. With the full k-points, and relaxed only where that promised a gain, this state lies 1.2 meV per U below parallel spins. Relaxing this order promised next to no gain, so its structure is the one to which the parallel start relaxed. The list leaves out further states, from −0.6 up.", "The ground state's band edges weren't searched for again with spin–orbit coupling, so its gap with that may be too wide."]}}